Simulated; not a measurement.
{"formula": "Ag2HgGeTe4", "space_group": "I-4", "property": "electric field gradients and quadrupole couplings", "method": {"name": "r²SCAN+rVV10", "program": "dft", "known_error": "These runs use's own PAW data, which differ from the ground state's."}, "notes": ["The gradients are for atoms at rest. Vzz is the tensor's principal value of largest size. A coupling is the size of eQVzz/h, for the isotope's tabulated quadrupole moment Q (Stone, IAEA, INDC(NDS)-0833, 2021). A site's number counts its element's sites in the structure's order.", "Spin–orbit coupling is left out, which can move the gradients at and beside Hg and Te. In our tests it moved some heavy elements' by next to nothing, and Bi's in Bi₂Se₃ by over half.", "We haven't compared a gradient at Hg with measurement, so the known error doesn't cover it.", "The remaining notes are on the crystal's structure and ground state.", "r²SCAN+rVV10 puts Cu's and Ag's filled d levels too high, so such a compound's gap is typically 0.6 to 1.1 eV too narrow, and can close.", "With spin–orbit coupling a gap in r²SCAN+rVV10 is usually too narrow, so it needn't be nearer the real one than the gap without."], "structure": {"cell": {"a": 6.38, "c": 12.457}, "sites": [["Ag", "2a", 0, 0, 0], ["Ag", "2c", 0, 0.5, 0.25], ["Hg", "2b", 0, 0, 0.5], ["Ge", "2d", 0, 0.5, 0.75], ["Te", "8g", 0.2333, 0.2568, 0.8696]], "relaxed_in": "r²SCAN+rVV10", "starting_structure": "a calculated one, made by putting other elements into a structure from the Materials Project or the Crystallography Open Database and relaxing it with the learned potential PET-OMat"}, "values": {"sites": {"Ag1": {"Vzz_1e21_V_per_m2": -1.18, "asymmetry": 0.0}, "Ag2": {"Vzz_1e21_V_per_m2": 5.14, "asymmetry": 0.0}, "Hg": {"Vzz_1e21_V_per_m2": -2.11, "asymmetry": 0.0, "Vzz_axis": "along c", "isotope": "201Hg", "quadrupole_coupling_size_MHz": 19.7, "highest_NQR_line_MHz": 9.87}, "Ge": {"Vzz_1e21_V_per_m2": 0.32, "asymmetry": 0.0, "isotope": "73Ge", "quadrupole_coupling_size_MHz": 1.5, "highest_NQR_line_MHz": 0.25}, "Te": {"Vzz_1e21_V_per_m2": 44.0, "asymmetry": 0.49}}}, "ground_state": {"method": "r²SCAN+rVV10", "program": "dft", "energy_above_hull_meV_per_atom": 7, "magnetic_order": "none"}, "run_times": {"this_property": ["r²SCAN+rVV10 single point with electric field gradients (8 atoms, 144 k-points): 20 s on 4 vCPUs (Intel Xeon)."]}}